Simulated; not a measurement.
{"what": "the O 1s and Ge 2p XPS lines at a defect", "defect": "interstitial H", "place": "3.7 Å into the amorphous GeO₂ from interface 1, Ge(001) under GeO₂", "stack": "GeO₂ on Ge(001)", "series": ["XPS lines: interstitial H in a stack of GeO₂ on Ge(001), by its depth at interface 1, Ge(001) under GeO₂"], "model": "The clean cell has 193 atoms and is 11.4 × 11.4 Å in the plane. It repeats 18 Å of Ge and 11 Å of amorphous GeO₂, with no vacuum. In the plane the Ge has r²SCAN's lattice constant (a = 5.677 Å). The film is one small, fully bonded network of about 3.6 g/cm³, which stands in for the glass. The channel's atoms with one, two and three bonds to O number 4, 4 and 0 at interface 1, and 1, 4 and 3 at interface 2. The cell is one of 48 networks that were annealed by switching bonds under a model of springs, with six H atoms on chosen sorts of site. The learned potential PET-MAD relaxed the lowest, and r²SCAN chose among eight for a low energy, a clean gap, a small field in the channel and a usual density. The cell was aged until 47 anneals and pushes with PET-MAD proposed nothing that r²SCAN put 0.01 eV lower. r²SCAN then relaxed its atoms and its period. A real interface has many local structures, and this is only one.", "method": "XPS binding energies by ΔSCF in VASP 6.6.1, with plane waves to 420 eV and PAW potentials, in the screened hybrid HSE06, the meta-GGA r²SCAN and the GGA PBEsol, each self-consistent. A binding energy is the total energy with one core electron taken from one atom, less the ground state's, with the atoms held. The valence electrons relax about the hole. The hole is spherical and has no spin, and the other core electrons are frozen, so there are no multiplets, spin–orbit splittings, satellites or widths. The structures were relaxed beforehand in our DFT code's HSE06. The runs have the one k-point (¼, ¼, ¼). The electron leaves the cell, and the hole's periodic images are removed by this study's own solution of Komsa and Pasquarello's model, with the layers' calculated optical permittivities. That leaves a lone hole at its nearest interface, with the thick layer on each side going on for ever, and with any layer of under 8.5 Å between them as it is. No layer has free carriers. The defect has the lowest form that a search found near its site, from starts that were built by rule or proposed by learned potentials. It's named as it was built, and its bonds show what it became. Only a few of the added and near atoms have a hole. Most near ones were picked for a bond to an added atom or for the largest change of their potential in our DFT code, so they aren't typical. Each charge has the spin that a search for lower electronic states found in our DFT code, and keeps it with the hole. Of the charges that stayed at the defect, those given are up to three that HSE06 has lowest as the Fermi level crosses the gap of Ge, with the one at its top, and the neutral one of a bare O vacancy. None under −4 was tried, and those over +4 only for some impurities and added protons. The defect's own images are removed by that model too, with static permittivities, and its cell is lined up with the clean stack at the far atoms. The PAW files are Ge_d_GW, H and O. VASP's warning from BRMIX comes once, as a charged cell's run starts from neutral atoms' densities, and is harmless there. Where mixing didn't settle, a run went on by direct minimisation, and any error from FEXCP is that first try's.", "known_errors": "Against measurements, this study's HSE06 values (r²SCAN's at metals) were off on average by 0.32 eV (28.4%) in 55 shifts of atoms at interfaces or defects (with the right sign in 50 of the 51 of 0.3 eV or more), 0.33 eV (12.1%) in 16 shifts between layers (with the right sign in 16 of the 16 of 0.3 eV or more) and 0.42 eV (42% of a typical shift of 1 eV) in 38 lines counted from another element's or from a metal's Fermi level. Our marks are 25% with nine right signs in ten for each of the first two groups, and 0.5 eV for the third. By those, the first misses. Without GeO₂'s values, whose miss led us to change Ge's PAW file, the first group was 0.29 eV (26.6%) off, and the first misses. 49 more measured values have no calculated one. A measured peak's assignment to a bonding is itself often inferred, and some were measured on another shell, as Ga's and Ge's 3d. Of the shifts in the first two groups, O's 12 were 0.50 eV (32.1%) off; Ge's 5 were 0.70 eV (39%) off, too small. As a test of the frozen core, HSE06's shifts between gas molecules were set against all-electron ΔSCF in PySCF: O 1s was, on average over 15 shifts, 0.02 eV (1%) off; Ge 2p was, on average over 4 shifts, 0.04 eV (1%) too large. In r²SCAN, a cell of twice the area moved six shifts in three clean stacks by up to 0.04 eV (4% of a shift of 1 eV), and a 4 × 4 mesh of k-points by up to 0.01. A shift between two layers includes this model's interface dipole. Its error can only be judged from the band offsets, which have the functional's own error too. In our DFT code's HSE06 its barrier for holes from Ge into amorphous GeO₂, as a mean over its interfaces, is 0.64 eV (16%) under the median of 3 laboratories' measurements, which span 0.9 eV. Over this study's defects the size checks average 0.02, 0.03 and 0.07 eV at charges 0, ±1 and ±2 (about 9, 3 and 6% of the initial-state changes), though far-reaching forms have none. At ±3 and ±4, where few have one, the correction for the defect's images averages 0.4 eV (25%). No higher charge has one, so those are the least sure. ", "notes": ["With the defect in charge 0, the H is no atom or hydride, but still a proton on an anion, and each electron beyond charge +1 lies on the stack's own atoms beside it.", "An unpaired electron splits the lines of the atoms that it lies on, and the values are of the mean.", "A hole and its periodic images can pull an empty level under the filled ones, and the lowest state then has electrons in that level, which sudden photoemission need not put there. Where that happened or was likely, or the run didn't settle, the value is instead that of the state which direct minimisation reaches from the ground state's orbitals, with no empty bands, of which VASP warns. That is so in HSE06 and r²SCAN for Ge125 in the clean stack, and in PBEsol for Ge124 in the clean stack, O166 in the clean stack and O186 in the clean stack, and in r²SCAN for O186 in charge +1.", "No value is given where the hole pulls an empty level under the filled ones, and draws electrons into it, which sudden photoemission need not do. That is so in PBEsol for Ge125 in the clean stack and O186 in charge +1, and in r²SCAN and PBEsol for Ge125 in charge +1, O186 in charge 0 and Ge125 in charge 0.", "No value is given where a run didn't converge or gave no result. That is so in HSE06 for Ge125 in charge +1.", "No value is given where it wasn't run, as r²SCAN's hole had drawn electrons into an empty level. That is so in HSE06 for Ge125 in charge 0."], "conventions": "A shift is positive where the binding energy is higher, and counts from a layer's mean line in the clean stack: O 1s from that of the amorphous GeO₂ and Ge 2p from that of the Ge. A mean line is that of the layer's regular inner atoms, with their mean initial state and the mean screening of up to three of them. A shift's initial-state part is that of the core's Kohn–Sham level in the ground state, and its final-state part is the rest, which comes from how the hole is screened. Each binding energy is calculated as a difference from the same line in a gas, and put on an absolute scale by the measured O 1s at 539.9 eV in H₂O (as given in Huang, J. Chem. Theory Comput., 20, 7990, 2024). A shift uses no measured value. The valence edge of Ge is its bulk's, at the layer's middle in the clean stack, in each functional's own bands, and a crystal's includes spin–orbit coupling. Its distance from this cell's last filled level is our DFT code's, with r²SCAN's for PBEsol. A measurement from the Fermi level is higher by that level's height over the edge. An IAO charge is an atom's charge in our DFT code's intrinsic atomic orbitals, in HSE06, without the hole. Atoms keep their numbers in the clean stack. A depth counts from the plane that divides two layers, which an interface's own atoms can lie on either side of. Both interfaces are Ge(001) under GeO₂. Added atoms follow the last. A change is an atom's binding energy with the defect, less its own in the clean stack. Places in Å count from the defect's centre, with z across the layers. A size check is what a cell of twice the area, relaxed again, would add to a line's initial-state part, going by the potential at that atom in our DFT code's HSE06. The values don't include it.", "mean_lines_of_the_clean_stack": [{"line": "Ge 2p", "layer": "Ge", "inner_atoms": 65, "of_which_a_hole_counts_in_the_mean": 1, "shift_eV": "the zero", "Ge 2p binding energy from the valence edge of Ge, less that of gaseous GeH₄ from the vacuum, eV": {"HSE06": -7.53, "r²SCAN": -7.45, "PBEsol": -7.22}, "standard_deviation_of_their_initial_state_shifts_in_PBEsol_eV": 0.04, "slope_of_the_layer's_initial_state_shifts_along_z_in_PBEsol_eV_per_nm": -0.03, "part of the line that is screening by the other layers, in the continuum model, eV": 0.02}, {"line": "Ge 2p", "layer": "amorphous GeO₂", "inner_atoms": 11, "of_which_a_hole_counts_in_the_mean": 3, "shift_eV": {"HSE06": 2.38, "r²SCAN": 2.33, "PBEsol": 2.14}, "Ge 2p binding energy from the valence edge of Ge, less that of gaseous GeH₄ from the vacuum, eV": {"HSE06": -5.15, "r²SCAN": -5.12, "PBEsol": -5.09}, "standard_deviation_of_their_initial_state_shifts_in_PBEsol_eV": 0.16, "slope_of_the_layer's_initial_state_shifts_along_z_in_PBEsol_eV_per_nm": -0.06, "part of the line that is screening by the other layers, in the continuum model, eV": -0.22}, {"line": "O 1s", "layer": "amorphous GeO₂", "inner_atoms": 24, "of_which_a_hole_counts_in_the_mean": 3, "shift_eV": "the zero", "O 1s binding energy from the valence edge of Ge, eV": {"HSE06": 531.34, "r²SCAN": 531.52, "PBEsol": 531.73}, "standard_deviation_of_their_initial_state_shifts_in_PBEsol_eV": 0.15, "slope_of_the_layer's_initial_state_shifts_along_z_in_PBEsol_eV_per_nm": -0.06, "part of the line that is screening by the other layers, in the continuum model, eV": -0.24}], "the_same_atoms_in_the_clean_stack": [{"atom": "O186", "place": "4.8 Å into the amorphous GeO₂ from interface 1", "bonds_angstrom": {"Ge124": 1.765, "Ge125": 1.765}, "bond_angles_degrees": [112], "iao_charge": -0.83, "O 1s shift, eV": {"HSE06": -0.06, "r²SCAN": -0.08, "PBEsol": -0.07}, "parts_of_PBEsol's_shift_eV": {"initial_state": 0.0, "final_state": -0.07}}, {"atom": "Ge125", "place": "4.8 Å into the amorphous GeO₂ from interface 2", "bonds_angstrom": {"O132": 1.755, "O193": 1.757, "O186": 1.765, "O136": 1.781}, "iao_charge": 1.65, "Ge 2p shift, eV": {"HSE06": 2.57, "r²SCAN": 2.51}}], "with_the_defect": [{"charge": "+1", "net_spin_moment_mu_B": 0, "Fermi levels at which our DFT code's HSE06 has it lowest of the charges that stayed at the defect, in eV over the valence edge of Ge where that layer comes nearest, in a gap of 0.67 eV": [0.0, 0.61], "place": "3.8 Å into the amorphous GeO₂ from interface 1", "new_bonds_angstrom": {"O186–H194": 0.99}, "atoms_with_a_hole": [{"atom": "O186", "which": "bonded to the added H", "place": "4.8 Å into the amorphous GeO₂ from interface 1", "bonds_angstrom": {"H194": 0.989, "Ge124": 1.879, "Ge125": 1.902}, "bond_angles_degrees": [112, 113, 127], "iao_charge": -0.71, "O 1s shift, eV": {"HSE06": 2.84, "r²SCAN": 2.77}, "change_eV": {"HSE06": 2.9, "r²SCAN": 2.84}, "size_check_eV": -0.01}, {"atom": "Ge125", "which": "2.6 Å from the defect's centre", "place": "4.9 Å into the amorphous GeO₂ from interface 2", "bonds_angstrom": {"O193": 1.734, "O132": 1.738, "O136": 1.751, "O186": 1.902}, "iao_charge": 1.66, "size_check_eV": 0.0}], "near_atoms_angstrom": {"H194": [0.0, 0.0, 0.0], "O186": [0.09, 0.02, 0.99], "O183": [0.05, 0.15, -1.82], "Ge124": [-1.19, 1.15, 1.78], "O167": [0.24, -2.35, -0.64], "Ge121": [0.97, -1.36, -1.91], "Ge125": [0.61, -1.42, 2.12], "O172": [-2.04, 1.82, 0.44], "O185": [2.53, -1.06, -1.16], "O136": [-0.88, -2.33, 2.23], "Ge97": [-0.74, 1.18, -3.11], "O175": [-2.27, 0.14, 2.63], "O132": [0.52, -0.29, 3.44], "O139": [0.11, 3.5, -0.1], "Ge118": [-1.51, 3.12, -0.61], "O151": [-0.43, 2.37, 2.72], "O193": [2.2, -2.09, 1.99]}, "PBEsol's initial-state changes of the near atoms' lines, with no hole, eV": {"O186 1s": 2.47, "O183 1s": 0.81, "Ge124 2p": 1.18, "O167 1s": 0.65, "Ge121 2p": 0.55, "Ge125 2p": 1.23, "O172 1s": 0.78, "O185 1s": 0.47, "O136 1s": 0.9, "Ge97 2p": 0.47, "O175 1s": 0.88, "O132 1s": 0.89, "O139 1s": 0.49, "Ge118 2p": 0.52, "O151 1s": 0.83, "O193 1s": 0.77}}, {"charge": "0", "net_spin_moment_mu_B": 1, "hirshfeld_spins_in_dft's_HSE06": {"Ge125": 0.49, "O136": 0.11, "O193": 0.13}, "Fermi levels at which our DFT code's HSE06 has it lowest of the charges that stayed at the defect, in eV over the valence edge of Ge where that layer comes nearest, in a gap of 0.67 eV": [0.61, 0.67], "place": "3.7 Å into the amorphous GeO₂ from interface 1", "new_bonds_angstrom": {"O186–H194": 0.98}, "broken_bonds_angstrom": {"Ge125–O186": 2.39}, "atoms_with_a_hole": [{"atom": "O186", "which": "bonded to the added H", "place": "4.6 Å into the amorphous GeO₂ from interface 1", "bonds_angstrom": {"H194": 0.976, "Ge124": 1.764}, "bond_angles_degrees": [113], "iao_charge": -0.77, "O 1s shift, eV": {"HSE06": 0.54}, "change_eV": {"HSE06": 0.6}, "size_check_eV": 0.04}, {"atom": "Ge125", "which": "3.1 Å from the defect's centre", "place": "5.0 Å into the amorphous GeO₂ from interface 2", "bonds_angstrom": {"O132": 1.797, "O193": 1.832, "O136": 1.852}, "bond_angles_degrees": [96, 102, 124], "iao_charge": 1.26, "size_check_eV": 0.02}], "near_atoms_angstrom": {"H194": [0.0, 0.0, 0.0], "O186": [0.14, -0.05, 0.96], "O183": [0.15, -0.11, -1.81], "Ge124": [-1.08, 0.84, 1.88], "Ge121": [1.01, -1.65, -1.83], "O167": [0.15, -2.66, -0.69], "O172": [-2.09, 1.65, 0.72], "Ge125": [0.85, -2.0, 2.15], "O185": [2.57, -1.41, -1.03], "Ge97": [-0.71, 0.94, -2.99], "Ge118": [-1.55, 2.84, -0.42], "O139": [0.08, 3.3, -0.01], "O134": [-1.5, 2.18, -2.02], "O175": [-2.15, -0.2, 2.75], "O132": [0.76, -0.71, 3.4], "O151": [-0.37, 2.02, 2.93], "O136": [-0.77, -2.79, 2.54]}, "PBEsol's initial-state changes of the near atoms' lines, with no hole, eV": {"O186 1s": 0.37, "O183 1s": 0.41, "Ge124 2p": 0.04, "Ge121 2p": 0.2, "O167 1s": 0.15, "O172 1s": 0.01, "Ge125 2p": -0.49, "O185 1s": 0.21, "Ge97 2p": 0.2, "Ge118 2p": 0.09, "O139 1s": 0.09, "O134 1s": 0.1, "O175 1s": -0.02, "O132 1s": -0.16, "O151 1s": 0.06, "O136 1s": -0.31}}], "median minutes for one hole on 32 CPUs, with each functional starting from the last one's orbitals": {"PBEsol": 10.1, "r²SCAN": 12.9, "HSE06": 71.7}, "run_times": ["single points of the ground state in VASP, in PBEsol, then r²SCAN, then HSE06, 3 runs (193 to 194 atoms): 6,441 to 10,293 s each on 32 vCPUs (AMD EPYC).", "single points with a core hole in VASP, in PBEsol, then r²SCAN, then HSE06, 11 runs (193 to 194 atoms): 4,394 to 19,117 s each on 32 vCPUs (AMD EPYC, Intel Xeon).", "single points in VASP, with no result as it passed its time limit: 43,204 s on 32 vCPUs (AMD EPYC).", "single points with a core hole and no empty bands in VASP, from PBEsol's ground state, in PBEsol, then r²SCAN, then HSE06, 2 runs (193 atoms): 17,667 to 20,409 s each on 32 vCPUs (AMD EPYC).", "single points with a core hole and no empty bands in VASP, from PBEsol's ground state, in PBEsol, 3 runs (193 atoms): 649 to 823 s each on 32 vCPUs (AMD EPYC).", "single points with a core hole and no empty bands in VASP, from PBEsol's ground state, in PBEsol, then r²SCAN, 2 runs (194 atoms): 1,295 to 4,297 s each on 32 vCPUs (AMD EPYC, Intel Xeon).", "single points with a core hole in VASP, in PBEsol, then r²SCAN (194 atoms): 2,858 s on 32 vCPUs (Intel Xeon)."]}